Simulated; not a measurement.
{"formula": "Mn3ZnN", "space_group": "Pm-3m", "property": "plasma frequency and Fermi velocity", "method": {"name": "r²SCAN", "program": "The DFT code and BoltzTraP2 26.3.1", "known_error": "In our tests on 28 metals, its plasma frequencies missed the measured ones by 13% in the median and were mostly too high, most of all in the magnets Fe and FeSn, at 1.7 and 2.6 times the measured."}, "notes": ["BoltzTraP2 interpolated the bands from 663 irreducible k-points. The sums over the Fermi surface are at 300 K, without spin–orbit coupling, averaged over magnetic domains. The plasma frequency is Drude's, unscreened. All electrons are taken to have one mean free path λ, which isn't calculated. Correlations that make electrons heavier are left out.", "These are the figures of the magnetic order that is given, and can change much with that order.", "The remaining notes are on the crystal's structure and ground state.", "r²SCAN can give a metal moments that are too large, or that the real one lacks, and can choose the wrong order.", "r²SCAN's large moments on Mn made several metals' volumes over 5% too large in our tests."], "caution": "The crystal's structure or ground state is in some doubt; see the notes after the results.", "structure": {"cell": {"a": 3.942}, "sites": [["Mn", "3c", 0, 0.5, 0.5], ["Zn", "1a", 0, 0, 0], ["N", "1b", 0.5, 0.5, 0.5]], "relaxed_in": "r²SCAN", "starting_structure": "a measured one from the Crystallography Open Database"}, "values": {"plasma_frequency_eV": 1.95, "rms_fermi_velocity_1e5_m_per_s": 2.18, "resistivity_times_mean_free_path_1e-16_ohm_m2": 29.9}, "ground_state": {"method": "r²SCAN", "program": "dft", "energy_above_hull_meV_per_atom": 0, "magnetic_order": "antiferromagnetic"}, "notes_on_the_results": {"notes": ["The remaining notes are on the crystal's structure and ground state.", "In its magnetic order, a distortion strains the crystal by up to 1.1% and shifts atoms by up to 0.04 Å, which is averaged out in the structure that is given."]}, "run_times": {"this_property": ["r²SCAN single point with band energies, 8 runs (20 atoms, 512 k-points, spin-polarised): from 33 s (bands at 42 k-points) to 2.8 min (bands at 320 k-points) on 16 vCPUs, summing to 12 min.", "BoltzTraP2, band interpolation and Boltzmann transport, 4 runs (20 atoms, 10 bands): from 3 s (42 irreducible k-points) to 6 s (663 irreducible k-points) on 4 vCPUs (Intel Xeon), summing to 15 s.", "Together these used 3.3 vCPU-hours."]}}